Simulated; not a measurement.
{"material": "amorphous SiO₂/largely crystalline HfO₂ with an oxide layer of 75% Al and 25% Ge", "family": "dipole layers between amorphous silica and largely crystalline hafnia", "design": {"dopant": "Ge", "codopant": "Al", "share": 75}, "added_cations_1e14_per_cm2": {"Al": 5.44, "Ge": 1.81}, "method": "Learned potentials made this structure. NEP89 quenched the two films, and PET-MAD relaxed them, and then, with every mass set to 25 u, melted the middle of the stack at 5000 K, held it at 3200 K for 4.5 ps, cooled it to 1400 K in 9 ps and then to 100 K, and relaxed it. r²SCAN at 500 eV (PAW, Γ point, dipole correction) then relaxed it for up to 12 steps, towards 0.12 eV/Å. Atoms tagged 0 stayed where the potentials put them, and those tagged 2 moved as one body. The undoped stacks' and crystalline oxides' values were calculated beforehand in the DFT code, with the same PAW files. A threshold shift is the vacuum step of a blank, which is the same stack with a layer of HfO₂, less this stack's.", "check_against_measurements": "This method missed its check: for six elements, differences between mean shifts were 0.32 V off, where 0.25 was allowed and predicting no change gives 0.44. That supports a large change's direction, and not its size. The other quantities are unchecked. Measured with Al alone, in other stacks: +40 mV for each 10¹⁴/cm² (Suarez-Segovia et al., IEEE Electron Device Letters), and +0.12 V for 0.56 nm of its oxide (Zheng et al., IEEE Transactions on Electron Devices, 2022). No measured shift was compared for Ge.", "limits": "There is no silicon channel, gate metal or fixed charge, and the layer was put at the interface by hand. The potentials have no explicit long-range electrostatics. PET-MAD's energies favour large dipoles more than r²SCAN's do, so it probably exaggerates differences between layers. The slab's free faces can set its gap. The melt's height is fixed by an assumed volume for each oxide, which the added thickness mostly repeats.", "note": "This is one small glass. Its step scatters from glass to glass by 0.6 to 1.2 V, depending on the layer, so only the mean of many is a prediction. A state's shares are as the DFT code divides it among the atoms, and another division would give other shares.", "zero_of_the_shifts": "The blank only adds HfO₂ to HfO₂, which should shift nothing, yet its vacuum step lies 0.26 ± 0.05 V from that of the stack with no layer, for an unknown cause. So the zero of these shifts is unsure by about that much, and those from the blank were mostly more negative than the measured ones.", "threshold_shift_of_all_cells_V": {"mean": 0.224, "standard_error": 0.083, "cells": 125, "mean_from_the_stack_with_no_layer": 0.476}, "r2SCAN": {"vacuum_step_hafnia_less_silica_eV": -1.835, "slab_gap_eV": 4.411, "highest_filled_state_shares": {"O": 0.96, "Si": 0.01, "Hf": 0.02, "Al": 0.01, "Ge": 0.0}, "lowest_empty_state_shares": {"O": 0.39, "Si": 0.0, "Hf": 0.6, "Al": 0.0, "Ge": 0.0}, "threshold_shift_V": 0.14, "largest_force_left_eV_per_angstrom": 0.053, "dopants": {"Al": {"effective_coordination_number": 4.26, "oxygen_bond_angstrom": 1.809, "share_of_its_oxygens_on_Si": 0.05, "share_of_its_oxygens_on_Hf": 0.81}, "Ge": {"effective_coordination_number": 3.97, "oxygen_bond_angstrom": 1.736, "share_of_its_oxygens_on_Si": 0.38, "share_of_its_oxygens_on_Hf": 0.38}}, "Si_O_Si_bridges": 45, "oxygens_on_one_Si": 6, "O_O_bonds": 0}, "structure_from_the_learned_potentials": {"cell_angstrom": [10.5, 10.5, 29.0], "elements": "O O O O O Si Si O O O O O O O Si O O Si O O O Si Si Si Si O O Si O O O Si O Si O O O O O O O Si O O O Si O Si O O Si Si O O Si O Si O O Si Si O O O Si O Si O O Si O Si O O O O Hf Hf O Hf Hf O O O O O O O O Hf O O Hf Hf O Hf O Hf Hf O O O Hf O Hf Hf O Hf O Hf O O O O Hf O Hf Hf O Hf O Hf O Hf O O O O O O O O O O O O O O O Hf Hf Hf O O O O Al O O O Al Ge O O O O O Al Al O Al O Ge O Al", "tags": "000100001100000111100001011101001111100100100110101111101101001110011110211212212211111222212122211111211222112122121222111211122212112221212112111111111111111111111", "positions_angstrom": [[8.595, 2.858, 5.412], [7.49, 2.323, 7.722], [4.572, 2.184, 8.007], [4.583, 6.605, 12.286], [8.938, 7.068, 8.664], [7.246, 3.088, 6.313], [4.482, 1.883, 6.417], [7.182, 4.684, 6.596], [8.105, 2.892, 11.712], [4.795, 0.132, 9.644], [0.291, 10.341, 8.077], [3.583, 8.041, 5.96], [9.866, 8.601, 6.37], [5.073, 6.066, 6.524], [10.054, 2.414, 6.014], [9.939, 4.55, 11.856], [2.243, 7.229, 11.055], [4.587, 1.746, 9.614], [2.58, 9.766, 10.674], [5.875, 2.416, 5.733], [7.478, 7.368, 6.562], [3.532, 6.531, 6.564], [8.811, 2.454, 8.644], [4.758, 7.868, 13.334], [6.568, 6.095, 7.099], [8.803, 3.838, 9.436], [3.24, 2.178, 10.458], [2.496, 2.125, 11.937], [2.935, 6.519, 8.085], [3.614, 5.296, 10.087], [10.207, 0.818, 5.676], [3.209, 9.513, 6.548], [0.874, 2.184, 11.928], [10.128, 8.772, 11.854], [0.895, 9.385, 12.654], [2.867, 0.752, 12.721], [8.979, 1.154, 9.567], [2.65, 5.409, 5.75], [6.499, 6.269, 8.72], [5.845, 2.32, 10.519], [4.184, 0.282, 6.172], [2.167, 3.931, 6.292], [1.013, 5.387, 9.943], [8.343, 9.506, 8.189], [10.048, 2.59, 7.624], [7.656, 6.84, 9.732], [6.305, 2.135, 13.287], [9.527, 10.202, 9.086], [7.788, 5.68, 10.867], [0.786, 3.398, 5.588], [3.781, 6.736, 10.872], [2.44, 9.749, 12.291], [10.011, 9.444, 10.391], [4.46, 7.996, 10.058], [0.996, 6.183, 11.404], [2.064, 4.099, 7.926], [3.747, 9.392, 9.632], [3.458, 8.809, 13.098], [1.741, 9.798, 5.952], [8.657, 4.329, 10.946], [8.673, 8.107, 7.394], [3.147, 9.31, 8.15], [10.242, 7.178, 11.617], [6.105, 8.672, 12.893], [7.273, 9.154, 11.903], [3.262, 2.797, 5.887], [2.335, 5.307, 8.997], [7.313, 8.212, 10.55], [7.089, 0.257, 11.59], [6.778, 1.835, 11.764], [8.726, 9.027, 12.626], [0.245, 10.005, 6.486], [3.938, 2.69, 23.521], [7.034, 2.464, 16.124], [4.459, 3.393, 17.353], [1.497, 2.689, 23.582], [9.074, 0.832, 19.421], [2.646, 4.439, 23.156], [9.146, 7.938, 21.567], [9.548, 4.562, 16.078], [0.058, 6.188, 22.057], [9.187, 9.694, 23.518], [7.954, 0.457, 17.561], [5.128, 6.365, 19.831], [2.806, 6.558, 19.158], [7.863, 9.68, 19.826], [5.212, 0.71, 17.984], [9.186, 2.693, 23.52], [6.745, 2.691, 23.575], [2.645, 0.939, 23.155], [6.426, 0.941, 21.756], [7.902, 6.256, 19.58], [7.892, 4.44, 23.149], [4.054, 4.655, 19.107], [1.497, 9.687, 23.58], [0.06, 2.69, 22.051], [9.149, 0.947, 21.564], [3.784, 0.799, 19.461], [6.48, 9.609, 18.347], [5.118, 9.518, 19.947], [2.826, 4.892, 15.334], [0.06, 0.441, 18.005], [2.645, 7.938, 23.157], [10.393, 9.652, 20.034], [9.887, 2.799, 13.1], [5.308, 6.191, 22.047], [6.422, 4.441, 21.758], [7.893, 7.94, 23.149], [0.217, 6.225, 16.3], [6.206, 2.489, 17.916], [3.898, 0.941, 21.57], [0.483, 3.826, 14.45], [6.746, 6.191, 23.573], [3.939, 9.693, 23.527], [1.059, 6.021, 18.336], [3.897, 7.945, 21.57], [6.596, 6.341, 17.912], [7.895, 0.941, 23.147], [1.174, 0.94, 21.766], [0.061, 9.688, 22.051], [10.459, 6.352, 19.964], [8.514, 4.306, 19.577], [4.774, 2.695, 19.836], [5.308, 2.69, 22.048], [9.368, 1.324, 14.304], [0.29, 8.114, 18.096], [10.283, 2.614, 19.83], [1.172, 4.441, 21.77], [1.499, 6.188, 23.588], [3.941, 6.191, 23.524], [10.318, 2.622, 16.808], [6.746, 9.692, 23.575], [2.734, 9.41, 19.233], [7.748, 8.068, 17.844], [9.143, 4.447, 21.565], [3.895, 4.445, 21.567], [9.187, 6.19, 23.529], [6.483, 4.412, 18.684], [1.174, 7.935, 21.768], [9.073, 7.942, 19.464], [5.307, 9.692, 22.052], [9.538, 0.691, 16.164], [7.73, 2.403, 19.369], [6.424, 7.942, 21.758], [2.355, 7.856, 16.501], [9.87, 4.628, 18.162], [0.895, 2.722, 18.356], [7.84, 5.474, 16.623], [4.817, 7.493, 14.89], [2.015, 4.207, 18.525], [4.03, 7.467, 16.436], [6.809, 3.255, 14.567], [5.085, 8.173, 17.754], [3.017, 3.331, 12.909], [4.614, 5.848, 17.133], [5.546, 4.385, 14.735], [2.203, 1.567, 18.725], [0.635, 8.001, 16.266], [1.08, 9.65, 18.717], [1.597, 5.713, 12.837], [4.372, 4.503, 15.972], [10.328, 9.441, 15.748], [2.061, 4.432, 13.88], [8.431, 3.935, 14.354], [3.935, 7.948, 19.636]]}, "structure_after_r2SCAN": {"cell_angstrom": [10.5, 10.5, 29.0], "elements": "O O O O O Si Si O O O O O O O Si O O Si O O O Si Si Si Si O O Si O O O Si O Si O O O O O O O Si O O O Si O Si O O Si Si O O Si O Si O O Si Si O O O Si O Si O O Si O Si O O O O Hf Hf O Hf Hf O O O O O O O O Hf O O Hf Hf O Hf O Hf Hf O O O Hf O Hf Hf O Hf O Hf O O O O Hf O Hf Hf O Hf O Hf O Hf O O O O O O O O O O O O O O O Hf Hf Hf O O O O Al O O O Al Ge O O O O O Al Al O Al O Ge O Al", "tags": "000100001100000111100001011101001111100100100110101111101101001110011110211212212211111222212122211111211222112122121222111211122212112221212112111111111111111111111", "positions_angstrom": [[8.595, 2.858, 5.412], [7.49, 2.323, 7.722], [4.572, 2.184, 8.007], [4.655, 6.569, 12.232], [8.938, 7.068, 8.664], [7.246, 3.088, 6.313], [4.482, 1.883, 6.417], [7.182, 4.684, 6.596], [8.087, 2.82, 11.619], [4.86, 0.067, 9.598], [0.291, 10.341, 8.077], [3.583, 8.041, 5.96], [9.866, 8.601, 6.37], [5.073, 6.066, 6.524], [10.054, 2.414, 6.014], [9.958, 4.427, 11.83], [2.304, 7.183, 11.107], [4.617, 1.674, 9.558], [2.636, 9.712, 10.668], [5.875, 2.416, 5.733], [7.478, 7.368, 6.562], [3.532, 6.531, 6.564], [8.811, 2.454, 8.644], [4.797, 7.823, 13.283], [6.568, 6.095, 7.099], [8.796, 3.852, 9.407], [3.25, 2.062, 10.355], [2.492, 2.025, 11.8], [2.935, 6.519, 8.085], [3.627, 5.26, 10.063], [10.207, 0.818, 5.676], [3.209, 9.513, 6.548], [0.881, 2.009, 11.707], [10.14, 8.741, 11.84], [0.924, 9.343, 12.616], [2.88, 0.718, 12.696], [8.994, 1.158, 9.569], [2.65, 5.409, 5.75], [6.499, 6.269, 8.72], [5.86, 2.27, 10.444], [4.184, 0.282, 6.172], [2.167, 3.931, 6.292], [1.03, 5.388, 9.962], [8.343, 9.506, 8.189], [10.048, 2.59, 7.624], [7.671, 6.805, 9.723], [6.312, 1.906, 13.172], [9.527, 10.202, 9.086], [7.818, 5.658, 10.871], [0.786, 3.398, 5.588], [3.828, 6.692, 10.839], [2.474, 9.701, 12.278], [9.999, 9.433, 10.391], [4.487, 7.947, 10.017], [1.035, 6.171, 11.422], [2.064, 4.099, 7.926], [3.79, 9.351, 9.608], [3.484, 8.763, 13.104], [1.741, 9.798, 5.952], [8.662, 4.294, 10.932], [8.673, 8.107, 7.394], [3.147, 9.31, 8.15], [10.267, 7.15, 11.601], [6.119, 8.683, 12.874], [7.299, 9.105, 11.867], [3.262, 2.797, 5.887], [2.335, 5.307, 8.997], [7.313, 8.16, 10.538], [7.159, 0.175, 11.443], [6.8, 1.733, 11.645], [8.736, 8.965, 12.62], [0.245, 10.005, 6.486], [4.069, 2.306, 23.246], [7.132, 2.171, 15.924], [4.553, 3.028, 17.135], [1.628, 2.305, 23.306], [9.207, 0.453, 19.139], [2.777, 4.054, 22.88], [9.277, 7.554, 21.292], [9.627, 4.192, 15.876], [0.189, 5.804, 21.782], [9.318, 9.31, 23.242], [8.063, 0.077, 17.276], [5.257, 5.973, 19.589], [2.932, 6.186, 18.948], [7.979, 9.314, 19.551], [5.31, 0.336, 17.73], [9.317, 2.309, 23.244], [6.876, 2.307, 23.299], [2.776, 0.554, 22.879], [6.557, 0.557, 21.481], [8.032, 5.867, 19.343], [8.023, 4.056, 22.873], [4.153, 4.268, 18.903], [1.628, 9.303, 23.305], [0.19, 2.306, 21.776], [9.28, 0.563, 21.288], [3.871, 0.423, 19.188], [6.588, 9.246, 18.091], [5.239, 9.171, 19.7], [2.853, 4.597, 15.229], [0.177, 0.04, 17.727], [2.776, 7.553, 22.882], [10.515, 9.271, 19.766], [9.906, 2.568, 12.901], [5.439, 5.807, 21.772], [6.553, 4.057, 21.482], [8.024, 7.556, 22.874], [0.237, 5.87, 16.019], [6.298, 2.118, 17.702], [4.029, 0.557, 21.294], [0.538, 3.527, 14.271], [6.877, 5.807, 23.297], [4.07, 9.309, 23.251], [1.22, 5.697, 18.044], [4.028, 7.56, 21.295], [6.678, 5.947, 17.713], [8.026, 0.557, 22.871], [1.305, 0.556, 21.49], [0.192, 9.304, 21.775], [10.611, 6.004, 19.682], [8.638, 3.925, 19.31], [4.895, 2.296, 19.587], [5.439, 2.306, 21.773], [9.434, 1.066, 14.084], [0.318, 7.758, 17.819], [10.414, 2.228, 19.566], [1.303, 4.057, 21.494], [1.63, 5.804, 23.312], [4.072, 5.807, 23.248], [10.422, 2.234, 16.572], [6.878, 9.307, 23.3], [2.832, 9.042, 18.966], [7.801, 7.675, 17.603], [9.274, 4.062, 21.289], [4.026, 4.06, 21.292], [9.318, 5.806, 23.253], [6.579, 4.025, 18.49], [1.305, 7.551, 21.493], [9.173, 7.557, 19.201], [5.438, 9.307, 21.776], [9.648, 0.325, 15.898], [7.861, 2.014, 19.103], [6.555, 7.558, 21.483], [2.362, 7.346, 16.4], [10.033, 4.25, 17.932], [1.011, 2.389, 18.094], [7.916, 5.06, 16.466], [4.872, 7.366, 14.81], [2.135, 3.862, 18.271], [4.073, 7.1, 16.31], [6.861, 3.024, 14.42], [5.097, 7.809, 17.623], [2.976, 3.314, 12.668], [4.704, 5.49, 16.933], [5.586, 4.141, 14.558], [2.316, 1.226, 18.45], [0.666, 7.617, 15.998], [1.178, 9.254, 18.439], [1.534, 5.697, 12.901], [4.412, 4.153, 15.791], [10.435, 9.075, 15.445], [2.044, 4.298, 13.756], [8.475, 3.681, 14.172], [4.07, 7.586, 19.359]]}, "run_times": ["melt and quench of 2 cells with the learned potential PET-MAD, 64 runs (165 atoms): 2,256 to 6,742 s each on 4 vCPUs (AMD EPYC, Intel Xeon).", "r²SCAN relaxation, 128 runs (165 atoms): 96 to 715 s each on 16 vCPUs (AMD EPYC, Intel Xeon).", "HSE06 single point, 4 runs (165 atoms): 383 to 537 s each on 16 vCPUs (AMD EPYC)."]}